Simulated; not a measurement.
{"formula": "AlTa2O6", "space_group": "P4_2/mnm", "property": "band gap", "method": {"name": "HSE06, without phonons or spin–orbit coupling", "program": "dft", "known_error": "We have no test on such magnets, and in our tests on 44 magnetic insulators of 3d metals HSE06 missed the measured gap by 0.7 eV on average."}, "notes": ["HSE06's band edges were sought on its k-mesh, at points where the ground state's bands lie at or near their edges, and where its own levels pointed to a narrower gap. So a place that symmetry doesn't fix is usually taken from those bands, and is only rough.", "Spin–orbit coupling, which is left out, may change this gap.", "An atomic sphere holds only a third to three quarters of a 4d or 5d ion's spin.", "Coordinates of k are in the reciprocal axes of the conventional cell.", "The remaining notes are on the crystal's structure and ground state.", "r²SCAN can choose the wrong magnetic order, or give one to a crystal that really has none."], "values": {"band_gap_eV": 1.47, "gap_type": "indirect", "valence_top_at": "R", "conduction_bottom_at": "Z", "least_direct_gap_eV": 1.54, "least_direct_gap_at": "near k = (0.25, 0.25, 0.5)", "band_gap_with_spin_orbit_eV": null, "sizes_of_the_largest_moments_within_atomic_spheres_μB": {"Ta": 0.19}}, "structure": {"cell": {"a": 4.632, "c": 8.98}, "sites": [["Al", "2a", 0, 0, 0], ["Ta", "4e", 0, 0, 0.3392], ["O", "4f", 0.2859, 0.2859, 0], ["O", "8j", 0.3053, 0.3053, 0.3398]], "relaxed_in": "r²SCAN", "starting_structure": "a calculated one from the Alexandria database"}, "ground_state": {"method": "r²SCAN", "program": "dft", "energy_above_hull_meV_per_atom": 34, "band_gap_eV": 0.72, "band_gap_with_spin_orbit_eV": 0.69, "magnetic_order": "antiferromagnetic"}, "notes_on_the_results": {"notes": ["HSE06 with spin–orbit coupling isn't set up here for magnets. The change that the coupling makes in r²SCAN would leave a gap of 1.44 eV, but what it does to this partly filled shell there needn't hold in HSE06."]}, "run_times": {"this_property": ["HSE06 single point with band energies (18 atoms, 75 k-points, bands at 4 k-points, spin-polarised): 61 s on 16 vCPUs (Intel Xeon)."]}}